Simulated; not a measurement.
{"formula": "Na4CeNp3S8", "space_group": "R-3m", "property": "effective masses", "method": {"name": "r²SCAN without spin–orbit coupling or phonons, as the bare bands' conductivity masses, averaged over each edge's carriers at 300 K", "program": "The DFT code and BoltzTraP2 26.3.1"}, "notes": ["A carrier's mass is the harmonic mean over directions.", "The distance to the next band is the least at one k-point, among the states within 0.1 eV of the edge.", "A density-of-states mass is that of one band with both spins which would hold as many carriers.", "The moments are held in their order, which a real crystal may have lost at 300 K. Another order, even of nearly the same energy, can halve or double a heavy mass.", "Values are capped at 50 mₑ. A heavier mass is only rough, and the interpolation's noise can make it far too light.", "The calculated cell is nearly 4 copies of a smaller one. That folds the bands, so the next band can be the same one, brought from another wavevector.", "In reality an actinide's 5f bands are much changed by spin–orbit coupling and by correlation, which are left out, so the figures for any edge that is made of them are only a rough guide.", "The remaining notes are on the crystal's structure and ground state.", "r²SCAN leaves the 4f electron of trivalent Ce at the Fermi level, which can make an insulator a metal. A partly filled 4f shell has several states in r²SCAN, and a calculation can end in one that is up to 0.1 eV per atom above the lowest.", "A partly filled 5f shell has several states in r²SCAN, and a calculation can end in one that is up to 0.1 eV per atom above the lowest, with another gap and another ranking of the magnetic orders.", "The ground state's moments on neptunium are the spins alone, without the orbital moments that spin–orbit coupling brings. The real moments on neptunium, and their order, may be quite different, or they may vanish.", "r²SCAN puts the filled 5f levels of neptunium too high and the empty ones too low, so the real gap may be much wider than r²SCAN's.", "With spin–orbit coupling a gap in r²SCAN is usually too narrow, so it needn't be nearer the real one than the gap without.", "r²SCAN can choose the wrong magnetic order, or give one to a crystal that really has none."], "caution": "Some of these results are doubtful; see the notes after them.", "values": {"electron_mass_mₑ": 0.55, "electron_masses_by_direction_mₑ": {"in the ab plane": 0.48, "along c": 0.8}, "electron_density_of_states_mass_mₑ": 0.57, "effective_density_of_conduction_states_at_300_K_per_cm3": 1.1e+19, "distance_to_the_next_conduction_band_of_its_spin_eV": 0.0, "distance_to_the_conduction_bottom_of_the_other_spin_eV": 0.52, "hole_mass_mₑ": "over 50", "hole_masses_by_direction_mₑ": {"in the ab plane": "over 50", "along c": "over 50"}, "hole_density_of_states_mass_mₑ": 18, "effective_density_of_valence_states_at_300_K_per_cm3": 1.9e+21, "distance_to_the_next_valence_band_of_its_spin_eV": 0.14, "distance_to_the_valence_top_of_the_other_spin_eV": 2.34}, "structure": {"cell": {"a": 8.243, "c": 19.806}, "sites": [["Na", "3a", 0, 0, 0], ["Na", "9e", 0.5, 0, 0], ["Ce", "3b", 0, 0, 0.5], ["Np", "9d", 0.5, 0, 0.5], ["S", "6c", 0, 0, 0.2437], ["S", "18h", 0.1651, 0.8349, 0.0888]], "relaxed_in": "r²SCAN", "starting_structure": "a calculated one from the Alexandria database"}, "ground_state": {"method": "r²SCAN", "program": "dft", "energy_above_hull_meV_per_atom": 0, "magnetic_order": "ferromagnetic"}, "notes_on_the_results": {"notes": ["Spin–orbit coupling, which is left out, takes much of r²SCAN's gap, so the real masses may be far from these, and even several times lighter.", "Two bands of one spin meet at the conduction bottom, to within 5 meV.", "Holes: 110 mₑ in the ab plane and 7800 along c, with a harmonic mean of 160. Their density-of-states mass, that of one band with both spins which would hold as many carriers as all their valleys do, is 18.0 mₑ. At the edge's own wavevector, the next band of its spin lies 0.56 eV lower. Among the states within 0.1 eV of the edge, that vertical distance falls to about 0.14 eV. The other spin's edge lies about 2.34 eV lower.", "The gap of these bands, 0.52 eV, is well under HSE06's, 1.39, so their edges may be other states than the real ones, or have other shapes.", "The conduction band may be cerium's 4f, which r²SCAN misplaces."], "on_the_method": {"known_error": "We have no test on magnets or on bands as narrow as its holes', whose masses depend strongly on the functional, and whose real carriers often hop as small polarons."}}, "run_times": {"this_property": ["r²SCAN single point with band energies, 7 runs (16 atoms, 8×8×8 k-mesh, spin-polarised): from 8.0 min to 14 min (both of those: bands at 320 k-points) on 16 vCPUs (Intel Xeon), summing to 76 min.", "BoltzTraP2, band interpolation and Boltzmann transport (16 atoms, 7 bands, 468 irreducible k-points): 8 s on 4 vCPUs (AMD EPYC).", "Together these used 20 vCPU-hours."]}}